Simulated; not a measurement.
{"formula": "Mo3Al2Si4", "space_group": "C2", "property": "orbital make-up of the electronic states", "method": {"name": "r²SCAN, with Löwdin's projections of the states", "program": "our DFT code", "known_error": "In our tests on 61 crystals, our DFT code and VASP agreed within 0.05 eV on a centre and 1 point on a share nine times in ten, but another choice of orbitals often changes a share by 10 to 60% of itself, and typically moves a centre by 0.1 eV, or by 0.3 for an early metal's d and 0.7 for a metal's p."}, "notes": ["Our DFT code projects the states on free atoms' orbitals, made orthogonal by Löwdin's method, and our own script averages over energy, so counts and shares are approximate.", "A shell's centre is the mean energy of the middle 80% of its filled states, over all its element's atoms, and its marks are the means around their 10% and 90% points. Its count includes its share of the bonds, so a formally empty shell has one too.", "Energies are from the Fermi level, and states are counted down to −17 eV. A shell may have gaps between its marks, so its centre is a mean and needn't be a level. Weight in a distant band can pull a mark far out, and the centre too.", "Densities of states are of both spins, and are converged to about 5%, except beside narrow peaks and in dips. Those at the Fermi level are averaged over about 0.1 eV, so beside a steep edge they take in its tail.", "The rest of the states lies in shells that aren't named, such as most elements' outer s, or in no orbital, as between the atoms. Most metals' empty p shells aren't projected on, so their neighbours' counts and shares take in part of that weight."], "structure": {"cell": {"a": 4.682, "b": 8.15, "c": 6.544, "beta": 90.12}, "sites": [["Mo", "2a", 0, 0, 0], ["Mo", "4c", 0.2488, 0.7456, 0.3237], ["Al", "4c", 0.2428, 0.4155, 0.3389], ["Si", "2a", 0, 0.3403, 0], ["Si", "2a", 0, 0.6576, 0], ["Si", "4c", 0.2469, 0.5824, 0.6681]], "relaxed_in": "r²SCAN", "starting_structure": "a calculated one from the Materials Project"}, "values": {"filled_shells": {"Mo 4d": {"electrons_per_atom": 5.6, "centre_eV": -2.54, "lower_mark_eV": -6.2, "upper_mark_eV": -0.6}, "Al 3p": {"electrons_per_atom": 2.1, "centre_eV": -4.31, "lower_mark_eV": -10.1, "upper_mark_eV": -1.2}, "Si 3p": {"electrons_per_atom": 2.7, "centre_eV": -4.17, "lower_mark_eV": -8.6, "upper_mark_eV": -1.5}}, "states_at_the_fermi_level_per_eV_per_atom": 0.49, "mean_states_per_eV_per_atom_in_ranges_from_the_fermi_level": {"−1.5 to 0 eV": 0.49, "−0.3 to 0 eV": 0.57, "0 to 0.3 eV": 0.31, "0 to 1.5 eV": 0.16}, "shares_at_the_fermi_level_percent": {"Mo 4d": 79, "Si 3p": 9, "Al 3p": 6, "the rest": 6}, "states_at_the_fermi_level_per_eV_per_atom_of_its_element": {"Mo 4d": 1.17, "Al 3p": 0.13, "Si 3p": 0.1}}, "ground_state": {"method": "r²SCAN", "program": "our DFT code", "energy_above_hull_meV_per_atom": 2, "magnetic_order": "none"}, "notes_on_the_results": {"notes": ["Within 1.5 eV of the Fermi level the density of states, per eV and atom and averaged over about 0.1 eV, is highest (0.82) at the lower end of that range. Within 1.5 eV of the Fermi level it is lowest (0.005) at +1.15 eV."]}, "run_times": {"this_property": ["Our DFT code, r²SCAN single point with density of states (9 atoms, 486 k-points, 2,560-point k-mesh for the density of states): 39 s on 16 vCPUs (AMD EPYC)."]}}